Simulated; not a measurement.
{"reaction": "Mo(NtBu)2(NMe2)2 + NH3 → Mo(NtBu)2(NH2)(NMe2) + HNMe2", "what": "Exchange of NMe2 in bis(tert-butylimido)bis(dimethylamido)molybdenum with NH3, in the gas", "ligands": {"NtBu": "tert-butylimido", "NMe2": "dimethylamido", "NH2": "amido"}, "about": "Each species is calculated as one uncharged molecule in vacuum, in its lowest form found, whatever its form in a real solid, liquid or vapour. Molecules are chosen to fill series, and some have never been made.", "series": ["Exchange of X in Mo(NtBu)2X2 with NH3, in the gas", "Exchange of NMe2 in Mo(NtBu)2(NMe2)2 with a co-reactant, in the gas"], "method": {"program": "The DFT code, in Gaussian basis sets, with all electrons and scalar relativity (X2C).", "structures": "Shapes, conformers and spins were searched with the learned potential OrbMol-v2. The lowest few of each spin were then relaxed in PBE0-D3(BJ), which also gave the harmonic vibrations. That used x2c-TZVPPall on C and H, and the energies' basis on other atoms.", "energies": "Single points on those structures, each with a search for lower electronic states, in x2c-TZVPPall (quadruple zeta from K on) with added diffuse functions, and with no counterpoise correction. Open shells are unrestricted, and so is a singlet where that lowers it. Each species has the spin that is lowest in ωB97M-V, which is the main method. ωB97M(2) is a double hybrid.", "thermal_terms": "An ideal gas at 1 bar, of rigid rotors with PBE0-D3(BJ)'s unscaled harmonic vibrations. The entropy of modes under about 100 cm⁻¹ is damped by Grimme's formula. Only one conformer counts, so entropies and free energies of floppy molecules are rough. All the methods share these terms, and the spin–orbit shift.", "charges_and_bond_orders": "Intrinsic charges and spin populations come from the DFT code's own form of intrinsic atomic orbitals, and bond orders are Wiberg–Mayer indices in similar orbitals.", "spin_orbit_coupling": "Its shift is that of self-consistent two-component PBE0, in a triple-zeta basis with spin–orbit core potentials on heavy atoms. A light degenerate radical has its first-order lowering instead, and a free F, Cl or Br atom has its hydride's shift plus that lowering (an atom's from the DFT code's built-in PBE atom)."}, "check_against_measurements": "This reaction counts as unchecked, as the check had too few cases like it. On 30 measured exchange enthalpies (nearly all the mean, per ligand, of replacing all of a centre's halides, methyls or hydrides with HF or water), ωB97M-V is off by a mean of 5 kJ/mol (11%), and passes the marks that were set beforehand.", "check_of_the_search": "Of 139 random reactions that were searched again, with 2.5 times the effort and other random starts, 0 of 263 species and 2 of 32 saddles came out over 4 kJ/mol lower. The largest fall in a barrier was 41 kJ/mol (13%). The reaction enthalpies moved by a mean of 0.1 kJ/mol (0.04%). That leaves out 1 whose repeat hadn't ended.", "products_less_reactants": {"enthalpy_at_298_K_kJ_per_mol": {"ωB97M-V": 12.2, "PBE0-D3(BJ)": 15.9, "r²SCAN-D4": 16.1, "ωB97M(2)": 18.0}, "agreement": "The 4 values agree on its sign. They span 6 kJ/mol, or 48% of ωB97M-V's.", "its_parts_kJ_per_mol": {"ωB97M-V electronic energy": 11.4, "spin–orbit shift": 0.0, "PBE0-D3(BJ) zero-point energy": 4.4, "heating to 298 K": -3.6}, "PBE0-D3(BJ)_entropy_at_298_K_J_per_mol_K": 30, "ωB97M-V_Gibbs_energy_at_1_bar_kJ_per_mol": {"298 K": 3, "500 K": -5, "700 K": -13}, "D3(BJ)_dispersion's_part_of_PBE0's_value_kJ_per_mol": 11.5}, "barrier": {"path": "One step, in the reactant's spin, in which one molecule of the co-reactant binds to the centre, and passes a hydrogen to the leaving ligand's donor atom. No other mechanism was searched, and one may be faster. Any complex of the two reactants isn't calculated here. Where a Lewis acid meets a base such as NH3 or H2O, the barrier from their complex can be higher by 100 kJ/mol or more.", "search": "It's the lowest found in 48 tries with the learned potential OrbMol-v2, refined in PBE0-D3(BJ). Only the potential's own saddle, which lies close by, was followed downhill to both sides.", "check_against_measurements": "This kind of step is unchecked, as the check had no such case. A check on 9 measured activation energies (of β-hydride elimination from alkyls of B, Al and Ga, and of the decay of SiH4, Si2H6 and GeH4) missed its marks, as only 5 gave a saddle in PBE0. With ωB97M-V added for such saddles, 9 of the same cases give one, and ωB97M-V is off by a mean of 10 kJ/mol (6.3%), and most on Si2H6, whose saddle lies under its products. Its changes between like molecules are 83% off, and too few are clear for a verdict.", "from_the_separate_reactants_to_the_saddle_without_tunnelling": {"enthalpy_at_298_K_kJ_per_mol": {"ωB97M-V": 50.2, "PBE0-D3(BJ)": 40.3, "r²SCAN-D4": 37.8, "ωB97M(2)": 45.1}, "agreement": "The 4 values agree on its sign. They span 12 kJ/mol, or 25% of ωB97M-V's.", "its_parts_kJ_per_mol": {"ωB97M-V electronic energy": 57.6, "spin–orbit shift": 0.1, "PBE0-D3(BJ) zero-point energy": -1.7, "heating to 298 K": -5.8}, "PBE0-D3(BJ)_entropy_at_298_K_J_per_mol_K": -162, "ωB97M-V_Gibbs_energy_at_1_bar_kJ_per_mol": {"298 K": 98, "500 K": 130, "700 K": 162}, "D3(BJ)_dispersion's_part_of_PBE0's_value_kJ_per_mol": -20.7}, "saddle_in_PBE0-D3(BJ)": {"imaginary_wavenumber_cm⁻¹": 1210, "breaking": [{"bond": "N–H", "length_Å": 1.269, "order": 0.46}, {"bond": "Mo–N", "length_Å": 2.235, "order": 0.41}], "forming": [{"bond": "N–H", "length_Å": 1.288, "order": 0.41}, {"bond": "Mo–N", "length_Å": 2.251, "order": 0.42}], "moving_hydrogen's_intrinsic_charge_e": 0.29, "centre's_intrinsic_charge_e": 1.4, "atoms_Å": "Mo 0.000 0.000 0.000; C -0.124 1.749 3.390; C 1.094 1.543 2.489; C 2.238 0.924 3.291; C 1.537 2.876 1.889; N 0.736 0.640 1.436; H -0.457 0.795 3.799; H -0.947 2.180 2.820; H 0.121 2.419 4.218; H 3.103 0.752 2.648; H 2.539 1.584 4.108; H 1.931 -0.033 3.714; H 0.735 3.307 1.290; H 2.406 2.735 1.244; H 1.805 3.582 2.678; C -1.056 3.112 -1.989; C -1.930 2.183 -1.147; C -2.404 2.909 0.110; C -3.134 1.716 -1.965; N -1.158 1.035 -0.780; H -0.178 3.423 -1.422; H -0.722 2.604 -2.896; H -1.617 4.003 -2.282; H -2.984 2.232 0.740; H -1.549 3.264 0.687; H -3.028 3.767 -0.150; H -2.803 1.171 -2.850; H -3.736 2.570 -2.285; H -3.764 1.054 -1.369; C 0.295 -2.295 -2.124; N 1.080 -1.594 -1.135; C 1.884 -2.493 -0.340; H -0.444 -2.964 -1.667; H -0.245 -1.582 -2.752; H 0.935 -2.904 -2.776; H 1.273 -3.175 0.264; H 2.521 -1.924 0.342; H 2.534 -3.108 -0.977; C -0.861 -2.175 1.921; N -1.188 -1.390 0.763; C -2.423 -1.817 0.162; H 0.040 -1.796 2.402; H -0.696 -3.236 1.678; H -1.683 -2.143 2.653; H -2.685 -1.175 -0.677; H -3.242 -1.780 0.897; H -2.375 -2.853 -0.206; N 1.663 0.747 -1.322; H 1.664 -0.509 -1.510; H 2.455 1.158 -0.851; H 1.390 1.353 -2.081"}}, "rates": {"method": "Transition-state theory for this one path, with no tunnelling or recrossing, for a free precursor molecule in 100 Pa of the co-reactant. It's capped where the step or its reverse would outrun the collisions of hard spheres 5 Å across. Where the two bind by over about 90 kJ/mol, most of the precursor can be held as their complex, and reacts more slowly than this. It's the forward rate alone, in the high-pressure limit, so a small molecule at a reactor's pressure can be far slower, and a surface far faster. The rates aren't checked against measurements, and an error of 10 kJ/mol changes one 8-fold at 300 °C. The methods share their entropies, whose error can be tenfold too, and isn't in the spread.", "200 °C": {"log10_of_the_rate_per_s": {"ωB97M-V": -3.9, "PBE0-D3(BJ)": -2.9, "r²SCAN-D4": -2.6, "ωB97M(2)": -3.4}, "spread_across_methods_in_powers_of_ten": 1.4, "in_ωB97M-V": {"set_by": "the saddle", "ΔH_kJ_per_mol": 51, "log10_of_the_prefactor_of_exp(−ΔH/RT)_per_s": 1.7}}, "300 °C": {"log10_of_the_rate_per_s": {"ωB97M-V": -2.9, "PBE0-D3(BJ)": -2.0, "r²SCAN-D4": -1.7, "ωB97M(2)": -2.4}, "spread_across_methods_in_powers_of_ten": 1.1, "in_ωB97M-V": {"set_by": "the saddle", "ΔH_kJ_per_mol": 51, "log10_of_the_prefactor_of_exp(−ΔH/RT)_per_s": 1.8}}, "400 °C": {"log10_of_the_rate_per_s": {"ωB97M-V": -2.1, "PBE0-D3(BJ)": -1.3, "r²SCAN-D4": -1.1, "ωB97M(2)": -1.7}, "spread_across_methods_in_powers_of_ten": 1.0, "in_ωB97M-V": {"set_by": "the saddle", "ΔH_kJ_per_mol": 52, "log10_of_the_prefactor_of_exp(−ΔH/RT)_per_s": 2.0}}}, "species": [{"species": "Mo(NtBu)2(NMe2)2", "name": "bis(tert-butylimido)bis(dimethylamido)molybdenum", "formula": "C12H30MoN4", "spin": "singlet", "starts_relaxed": {"by the learned potential": 48, "by DFT, until clearly higher": 2}, "in_PBE0-D3(BJ)": {"bonds_to_the_centre": [{"ligand": "NtBu", "count": 2, "distances_Å": {"Mo–N": 1.74}, "bond_order": 1.79, "relaxed_force_constant_N_per_m": 644, "ligand's_intrinsic_charge_e": -0.41}, {"ligand": "NMe2", "count": 2, "distances_Å": {"Mo–N": 1.96}, "bond_order": 0.86, "relaxed_force_constant_N_per_m": 337, "ligand's_intrinsic_charge_e": -0.29}], "angles_degrees": {"N–Mo–N": [107, 113, 115]}, "centre's_charge_e": {"intrinsic": 1.4, "Bader": 2.31}, "dipole_moment_D": 0.23, "highest_filled_level_eV": -5.5, "orbital_gap_eV": 5.1, "zero_point_energy_kJ_per_mol": 1093.5, "entropy_at_298_K_J_per_mol_K": 685, "strongest_harmonic_infrared_bands_[cm⁻¹,km/mol]": [[1004, 252], [1273, 448], [2972, 558], [3009, 179], [3136, 180]], "atoms_Å": "Mo 0.000 0.000 0.000; C 0.527 2.240 3.073; C 1.573 1.736 2.079; C 2.737 1.087 2.828; C 2.086 2.891 1.222; N 0.970 0.745 1.237; H 0.146 1.413 3.674; H -0.312 2.692 2.543; H 0.962 2.986 3.743; H 3.481 0.713 2.123; H 3.219 1.808 3.491; H 2.381 0.248 3.429; H 1.261 3.358 0.683; H 2.809 2.527 0.490; H 2.569 3.648 1.844; C -0.408 3.009 -2.354; C -1.477 2.312 -1.512; C -1.924 3.222 -0.370; C -2.676 1.948 -2.387; N -0.927 1.102 -0.976; H 0.456 3.258 -1.737; H -0.074 2.354 -3.160; H -0.803 3.928 -2.793; H -2.662 2.714 0.252; H -1.072 3.486 0.259; H -2.367 4.141 -0.759; H -2.369 1.283 -3.195; H -3.120 2.845 -2.825; H -3.438 1.440 -1.794; C 0.950 -1.197 -2.595; N 1.220 -0.955 -1.200; C 2.496 -1.487 -0.791; H 0.898 -2.273 -2.811; H 0.004 -0.746 -2.888; H 1.744 -0.775 -3.228; H 2.531 -2.579 -0.912; H 2.694 -1.256 0.254; H 3.311 -1.065 -1.398; C -1.012 -1.836 2.160; N -1.269 -1.196 0.895; C -2.569 -1.529 0.369; H -0.045 -1.533 2.557; H -1.013 -2.931 2.062; H -1.785 -1.574 2.898; H -2.755 -1.002 -0.565; H -3.363 -1.260 1.081; H -2.658 -2.608 0.176"}}, {"species": "NH3", "name": "ammonia", "formula": "H3N", "smiles": "N", "spin": "singlet"}, {"species": "Mo(NtBu)2(NH2)(NMe2)", "name": "amidobis(tert-butylimido)(dimethylamido)molybdenum", "formula": "C10H26MoN4", "spin": "singlet", "starts_relaxed": {"by the learned potential": 48, "by DFT, until clearly higher": 2}, "in_PBE0-D3(BJ)": {"bonds_to_the_centre": [{"ligand": "NtBu", "count": 2, "distances_Å": {"Mo–N": 1.736}, "bond_order": 1.81, "relaxed_force_constant_N_per_m": 658, "ligand's_intrinsic_charge_e": -0.4}, {"ligand": "NH2", "count": 1, "distances_Å": {"Mo–N": 1.967}, "bond_order": 0.89, "relaxed_force_constant_N_per_m": 322, "ligand's_intrinsic_charge_e": -0.35}, {"ligand": "NMe2", "count": 1, "distances_Å": {"Mo–N": 1.954}, "bond_order": 0.88, "relaxed_force_constant_N_per_m": 344, "ligand's_intrinsic_charge_e": -0.28}], "angles_degrees": {"N–Mo–N": [107, 108, 113, 115]}, "centre's_charge_e": {"intrinsic": 1.43, "Bader": 2.33}, "dipole_moment_D": 0.52, "highest_filled_level_eV": -5.76, "orbital_gap_eV": 5.31, "zero_point_energy_kJ_per_mol": 945.5, "entropy_at_298_K_J_per_mol_K": 636, "strongest_harmonic_infrared_bands_[cm⁻¹,km/mol]": [[671, 160], [1012, 173], [1274, 445], [2975, 265], [3048, 161]], "atoms_Å": "Mo 0.000 0.000 0.000; C -3.353 1.876 0.065; C -2.503 1.407 1.245; C -3.362 0.605 2.223; C -1.883 2.606 1.958; N -1.465 0.550 0.752; H -2.742 2.435 -0.644; H -3.785 1.020 -0.456; H -4.166 2.519 0.411; H -3.800 -0.260 1.724; H -2.756 0.250 3.057; H -4.171 1.224 2.620; H -1.246 2.272 2.778; H -1.271 3.184 1.265; H -2.660 3.258 2.363; C 2.611 2.377 -2.042; C 1.477 2.559 -1.034; C 0.339 3.355 -1.670; C 1.993 3.278 0.211; N 0.997 1.261 -0.658; H 3.418 1.788 -1.603; H 2.251 1.858 -2.931; H 3.014 3.346 -2.347; H -0.476 3.487 -0.956; H -0.053 2.826 -2.540; H 0.688 4.340 -1.986; H 2.381 4.265 -0.049; H 1.190 3.398 0.940; H 2.792 2.701 0.678; N 1.054 -0.944 1.366; H 2.059 -0.916 1.417; H 0.662 -1.317 2.215; C 0.272 -1.330 -2.678; N -0.525 -1.149 -1.491; C -1.758 -1.893 -1.543; H -0.291 -1.041 -3.578; H 0.569 -2.381 -2.801; H 1.177 -0.726 -2.632; H -2.361 -1.702 -0.657; H -2.348 -1.616 -2.429; H -1.569 -2.974 -1.601"}}, {"species": "HNMe2", "name": "dimethylamine", "formula": "C2H7N", "smiles": "CNC", "spin": "singlet"}], "run_times": ["search over shapes, conformers and spins, with the learned potential OrbMol-v2, 4 runs (4 to 47 atoms): 11 to 820 s each on 4 vCPUs (AMD EPYC).", "PBE0-D3(BJ) relaxations and vibrations, in the DFT code, 2 runs (41 to 47 atoms): 484 to 870 s each on 16 vCPUs (AMD EPYC).", "single points in four functionals, with PBE0's charges and bond orders, in the DFT code, 2 runs (41 to 47 atoms): 242 to 296 s each on 16 vCPUs (AMD EPYC).", "PBE0-D3(BJ) relaxations and vibrations, in the DFT code, 2 runs (4 to 10 atoms): 7 to 17 s each on 4 vCPUs (AMD EPYC).", "single points in four functionals, with PBE0's charges and bond orders, in the DFT code, 2 runs (4 to 10 atoms): 15 to 28 s each on 4 vCPUs (AMD EPYC).", "PBE0 single points without and with spin–orbit coupling, in the DFT code, 3 runs (41 to 51 atoms): 22 to 38 s each on 16 vCPUs (AMD EPYC).", "PBE0 single points without and with spin–orbit coupling, in the DFT code, 2 runs (4 to 10 atoms): 3 to 4 s each on 4 vCPUs (AMD EPYC).", "search for the saddle point, with the learned potential OrbMol-v2 (51 atoms): 1,960 s on 4 vCPUs (AMD EPYC).", "PBE0-D3(BJ) saddle search and vibrations, in the DFT code (51 atoms): 288 s on 32 vCPUs (AMD EPYC).", "single points in four functionals, with PBE0's charges and bond orders, in the DFT code (51 atoms): 206 s on 32 vCPUs (AMD EPYC)."]}